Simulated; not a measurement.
{"formula": "Hf2FePtSb2", "space_group": "I-42d", "property": "piezoelectric response", "method": {"name": "r²SCAN, from the Berry phases and stresses of strained cells, the Born charges and the vibrations at Γ, at 0 K", "program": "dft", "known_error": "In our tests of r²SCAN on three crystals like wurtzite, d₃₃ was 2 to 20% from the measured one, and a soft crystal's coefficients, or those whose electrons' and atoms' parts largely cancel, can be much further off."}, "notes": ["The coefficients are the independent ones of one domain, in Voigt's notation, with x along a and y in the plane of a and b. e is for a held strain, and d for a free crystal. Both change sign in the inverted crystal.", "The values leave out spin–orbit coupling.", "The remaining notes are on the crystal's structure and ground state.", "The gap in r²SCAN is typically 20 to 30% too narrow, by our tests."], "structure": {"cell": {"a": 6.223, "c": 12.306}, "sites": [["Hf", "8d", 0.2409, 0.25, 0.125], ["Fe", "4a", 0, 0, 0], ["Pt", "4b", 0, 0, 0.5], ["Sb", "8d", 0.7705, 0.25, 0.125]], "relaxed_in": "r²SCAN", "starting_structure": "a calculated one from the Open Quantum Materials Database"}, "values": {"largest_longitudinal_e_C_per_m2": 0.41, "largest_longitudinal_d_pC_per_N": 2.8, "largest_shear_d_pC_per_N": 7.4, "size_of_hydrostatic_d_pC_per_N": 0.0, "largest_longitudinal_g_mV_m_per_N": 12.1, "largest_thickness_coupling_k2_percent": 0.3, "largest_shear_thickness_coupling_k2_percent": 0.9, "largest_clamped_film_e31f_C_per_m2": 0.58, "largest_harvesting_figure_GPa": 1.4, "e_C_per_m2": {"e14": 0.27, "e36": 0.54}, "d_pC_per_N": {"d14": 3.5, "d36": 7.4}, "elastic_constants_GPa": {"C11": 255, "C12": 106, "C13": 98.7, "C33": 261, "C44": 75.7, "C66": 72.8}}, "ground_state": {"method": "r²SCAN", "program": "dft", "energy_above_hull_meV_per_atom": 0, "magnetic_order": "none"}, "notes_on_the_results": {"notes": ["The longitudinal e is largest in size along (x, y, z) = (0.58, 0.58, 0.58), at +0.41 C/m². Of that, +0.08 comes from the electrons with the atoms held, and +0.33 from the atoms' shifts.", "A plate's most nearly longitudinal thickness vibration has a coupling k² of up to 0.3%, with the plate's normal along (x, y, z) = (0.58, 0.58, 0.57). Along it, the static permittivity with the cell held is 25.9, and the stiffness against stretching is 253 GPa. A shear thickness vibration's k² is up to 0.9%, with the normal along (x, y, z) = (0.71, 0.00, 0.70). Its motion is along (x, y, z) = (0.00, 1.00, 0.00), with an e of 0.40 C/m² in size and a stiffness at zero field of 74.2 GPa. The static permittivity along that normal is 25.9.", "In a film that its substrate holds in the plane, the transverse coefficient e₃₁,f, which is the charge on its faces for a stretch in the plane, is up to 0.58 C/m² in size, with the film's normal along (x, y, z) = (0.37, 0.37, 0.85). With that normal, e₃₁,f is −0.58 C/m² for a stretch along (x, y, z) = (0.71, −0.71, 0.00), against +0.11 for one across that. Of the −0.58, −0.14 comes from the electrons with the atoms held, and −0.44 from the atoms' shifts, to which the vibration at 231 cm⁻¹ (85% Fe and 12% Sb, by kinetic energy) gives −0.41. The harvesting figure e₃₁,f²/ε is up to 1.4 GPa, with the normal along (x, y, z) = (0.37, 0.37, 0.85), where the film's relative permittivity is 26.2.", "In size, the largest longitudinal d is 2.8 pC/N, along (x, y, z) = (0.58, 0.58, 0.58). The largest voltage coefficient g of a plate with electrodes on its faces, which is d over the free crystal's permittivity, both along its normal, is 12.1 mV m/N, along (x, y, z) = (0.58, 0.58, 0.57). The largest shear coefficient of any cut is 7.4 pC/N in size, with the field along c, and the shear in the plane normal to the field. The crystal isn't polar, so an equal pressure on all sides gives no polarisation."]}, "run_times": {"this_property": ["r²SCAN DFPT Γ-point phonons, permittivity and Born charges with their ground state (12 atoms, 5×5×5 k-mesh, further k-points of its own for the field's response): 1.9 min on 16 vCPUs (Intel Xeon).", "r²SCAN single point with Berry-phase polarisation, 3 runs (12 atoms, 6×6×6 k-mesh): 48 s to 1.7 min each on 4 vCPUs (Intel Xeon), summing to 3.7 min.", "r²SCAN single point with Berry-phase polarisation, 2 runs (12 atoms, 6×6×6 k-mesh): 24 to 36 s each on 16 vCPUs (Intel Xeon).", "Together these used 60 vCPU-minutes."]}}